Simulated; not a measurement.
{"formula": "Co2AlSi2", "space_group": "P-3m1", "property": "pair of antisites", "of": {"defect": "Al and Si on each other's sites", "charge": 0}, "method": {"name": "r²SCAN supercell, relaxed in a fixed cell", "program": "dft", "known_error": "It wasn't checked against measurement; in seven tests a larger cell changed it by up to 0.34 eV, and may change it by more where the two atoms aren't neighbours or leave their sites."}, "notes": ["Two nearby atoms of unlike elements, from among Al, Co and Si, were exchanged in a supercell of 70 atoms that repeats every 10.0 Å, and all atoms were relaxed in the fixed cell.", "The remaining notes are on the crystal's structure and ground state.", "A real form can lie above another if it is made at high pressure or temperature. DFT can also misrank two forms, as r²SCAN puts rutile above anatase, and hcp Co above bcc.", "r²SCAN puts the magnetic metals Cr, Fe and Co too low in energy beside many of their compounds, so one that has been made can seem unstable, most of all where that element is among its competing phases."], "caution": "Some of these results are doubtful; see the notes after them.", "structure": {"cell": {"a": 3.894, "c": 4.583}, "sites": [["Co", "2d", "1/3", "2/3", 0.1618], ["Al", "1a", 0, 0, 0], ["Si", "2d", "1/3", "2/3", 0.6519]], "relaxed_in": "r²SCAN", "starting_structure": "a calculated one from the Materials Project"}, "values": {"energy_to_exchange_two_nearby_atoms_eV": -0.04}, "ground_state": {"method": "r²SCAN", "program": "dft", "energy_above_hull_meV_per_atom": 31, "magnetic_order": "none"}, "notes_on_the_results": {"notes": ["The cheapest pair is Al–Si (2.76 Å), whose exchange takes −0.04 eV. Since that is below zero, the crystal is lower with some atoms exchanged than in this order.", "The mean distance to the atoms that were nearest to each site goes from 2.37 to 2.31 Å with Si on Al's site (6 Co) and from 2.36 to 2.42 Å with Al on Si's site (5 Co, which end at 2.30 to 2.47 Å).", "A learned potential (PET-OMat) gave DFT its first guess, and found no other low minimum by pushing the atoms around this pair, leaving aside any in which it goes back. Further pairs were relaxed only with that potential, which puts Co–Si (2.25 Å), Co–Si (2.34 Å), Al–Co (2.37 Å) and Co–Si (2.40 Å) higher, though it can misrank them.", "The remaining notes are on the crystal's structure and ground state.", "The crystal lies 31 meV per atom above another structure of this formula, one from our own calculations in space group P3m1."]}, "run_times": {"this_property": ["The learned potential PET-OMat, relaxations of a supercell with an antisite pair (70 atoms, 5 defect positions): 36 s on 16 vCPUs (Intel Xeon).", "r²SCAN relaxation in a fixed cell, 2 runs (70 atoms, 3×3×3 k-mesh, 4 steps): 77 to 83 s each on 16 vCPUs (AMD EPYC).", "r²SCAN single point, 3 runs (70 atoms): from 1.9 min (3×3×3 k-mesh, spin-polarised) to 6.7 min (180 k-points) on 16 vCPUs (AMD EPYC), summing to 11 min.", "r²SCAN single point, 2 runs (5 atoms): 6 s (378 k-points) and 24 s (2,520 k-points) on 4 vCPUs (AMD EPYC).", "Together these used 3.8 vCPU-hours.", "Its runs, timed or not, include those on the perfect crystal."]}}